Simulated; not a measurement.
{"formula": "Ba(SCN)Cl", "space_group": "P2_1/m", "property": "band gap", "method": {"name": "HSE06, without phonons or spin–orbit coupling, but for the values that name the coupling", "program": "dft"}, "notes": ["HSE06's band edges were sought on its k-mesh, at points where the ground state's bands lie at or near their edges, and where its own levels pointed to a narrower gap. So a place that symmetry doesn't fix is usually taken from those bands, and is only rough.", "Coordinates of k are in the reciprocal axes of the conventional cell."], "values": {"band_gap_eV": 5.25, "gap_type": "indirect", "valence_top_at": "zone-boundary point k = (0.5, 0, 0)", "conduction_bottom_at": "near k = (0, 0.23, 0)", "least_direct_gap_eV": 5.38, "least_direct_gap_at": "zone-boundary point k = (0.5, 0, 0)", "band_gap_with_spin_orbit_eV": 5.24}, "structure": {"cell": {"a": 5.885, "b": 4.647, "c": 8.723, "beta": 99.24}, "sites": [["Ba", "2e", 0.2101, 0.25, 0.3007], ["C", "2e", 0.3965, 0.25, 0.8461], ["N", "2e", 0.5806, 0.25, 0.8102], ["S", "2e", 0.1413, 0.25, 0.8959], ["Cl", "2e", 0.7472, 0.25, 0.4494]], "relaxed_in": "r²SCAN", "starting_structure": "a measured one from the Crystallography Open Database"}, "ground_state": {"method": "r²SCAN", "program": "dft", "energy_above_hull_meV_per_atom": 80, "band_gap_eV": 4.5, "magnetic_order": "none"}, "notes_on_the_results": {"notes": ["The gap with spin–orbit coupling is HSE06's, less the 0.01 eV that the coupling takes from the gap in r²SCAN on this structure."], "on_the_method": {"known_error": "In our tests on crystals other than halides to which it gave 4 to 6 eV, HSE06 missed 14 measured band gaps by 0.4 eV on average, nearly always too narrow, and 28 edges of absorption by as much, either way."}}, "run_times": {"this_property": ["HSE06 single point with band energies (10 atoms, 24 k-points, bands at 8 k-points): 11 s on 16 vCPUs (AMD EPYC).", "r²SCAN+SOC single point with band energies (10 atoms, 36 k-points, with a search for the band edges over many further k-points): 7 s on 16 vCPUs (AMD EPYC).", "Together these used 4.8 vCPU-minutes.", "Of these, the runs added for a study of the band edges with spin–orbit coupling (methods run: r²SCAN+SOC) used 1.9 vCPU-minutes.", "A calculation may also rest on runs that weren't added for it."]}}